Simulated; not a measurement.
{"formula": "Al2O3", "space_group": "P2_1/c", "property": "relaxed structure and formation energy", "method": {"name": "r²SCAN", "program": "dft", "known_error": "On oxides and halides in our tests, it missed measured formation enthalpies by 0.07 eV per atom and volumes by 1% on average. Its competing phases and elements may have used any of our builds. Put on one zero, their energies agreed within 0.13 meV per atom in nine of ten, but about one magnetic run in fifty ended in another state."}, "notes": ["A learned potential took the relaxation's first steps, and DFT finished it. No distortion of lower symmetry was looked for, except any that an order of spins or orbitals brings, so the crystal may be unstable against one.", "The hull is built from a list of measured and predicted phases of these elements, in the same method. Most of those were relaxed by a learned potential and then loosely by DFT, which in a few left the potential's cell as it was.", "A label such as Al1 counts that element's sites, in the structure's order.", "The formation energy is relative to fcc Al and O₂ molecules.", "The gap in r²SCAN is typically 20 to 30% too narrow, by our tests."], "values": {"formation_energy_eV_per_atom": -3.215, "energy_above_hull_meV_per_atom": 93, "cohesive_energy_eV_per_atom": 6.36, "band_gap_eV": 5.18, "gap_is_direct": true, "least_direct_gap_eV": 5.18, "density_g_per_cm3": 3.55, "volume_Å3_per_atom": 9.54, "magnetic_order": "none", "dimensions_of_bonding": 3, "is_polar": false, "nearest_neighbours_Å": {"Al–O": 1.8}, "neighbours": {"Al1": "5 O at 1.80 to 2.06 Å", "Al2": "5 O at 1.80 to 1.98 Å", "O1": "3 Al (1 at 1.82, 1 at 1.83 and 1 at 1.87 Å)", "O2": "4 Al at 1.81 to 2.06 Å", "O3": "3 Al (2 at 1.80 and 1 at 1.83 Å)"}, "shortest_distances_of_other_pairs_Å": {"Al–Al": 2.84}, "lowest_mixture_of_other_formulas": [{"formula": "Al5O8", "space_group": "P6_3mc", "share_of_atoms": 0.975, "formation_energy_eV_per_atom": -3.071, "structure_is_from": "the Materials Project"}, {"formula": "Al", "share_of_atoms": 0.025}], "energy_above_that_mixture_meV_per_atom": -221}, "measured": ["Measured on Al2O3 (phase not stated): band gap 9.0 eV.", "Measured on Al2O3 (α, R-3c): band gap 8.8 eV (direct).", "Measured on Al2O3 (phase not stated): band gap 8.85 eV (perpendicular orientation).", "Measured on Al2O3 (α, R-3c): band gap 8.7 eV (single crystal).", "Measured on Al2O3 (corundum, R-3c): cohesive energy 6.34 eV per atom.", "Measured on Al2O3 (phase not stated): cohesive energy 728.32 kcal/mol (0 K).", "Measured on Al2O3 (phase not stated): cohesive energy 6.33 eV per atom (atomization enthalpy at 298 K, from measured heats, thermochemical cycle).", "Measured on Al2O3 (phase not stated): density 3980 kg/m³, or 3.98 g/cm³ (ceramic, 99.5% Al2O3).", "Measured on Al2O3 (R-3c): density 3.96 g/cm³ (ceramic, sintered).", "Measured on Al2O3 (phase not stated): density 3980 kg/m³ (ceramic, 99.5% Al2O3).", "Measured on Al2O3 (rhombohedral, R-3c): formation enthalpy -1675.7 kJ/mol (298 K).", "Measured on Al2O3 (phase not stated): formation enthalpy -1669.8 kJ/mol (298 K).", "Measured on Al2O3 (R-3c): volume 8.53 Å³/atom (diffraction).", "Measured on Al2O3 (R-3c): volume 8.47 Å³/atom (diffraction)."], "structure": {"cell": {"a": 3.157, "b": 12.043, "c": 5.207, "beta": 105.53}, "sites": [["Al", "4e", 0.0793, 0.166, 0.1564], ["Al", "4e", 0.3185, 0.067, 0.6767], ["O", "4e", 0.094, 0.1943, 0.5038], ["O", "4e", 0.1728, 0.0078, 0.3095], ["O", "4e", 0.4828, 0.6266, 0.4957]], "relaxed_in": "r²SCAN", "before_relaxation": {"source": "a calculated one from the Alexandria database", "space_group": "P2_1/c", "cell": {"a": 3.188, "b": 12.171, "c": 5.255, "beta": 105.55}, "sites": [["Al", "4e", 0.0806, 0.1665, 0.1566], ["Al", "4e", 0.3193, 0.0669, 0.6777], ["O", "4e", 0.0981, 0.1941, 0.5038], ["O", "4e", 0.1727, 0.0073, 0.3095], ["O", "4e", 0.4814, 0.6267, 0.4945]]}}, "notes_on_the_results": {"notes": ["Through its 5 O, Al1 shares an edge with 1 Al, and corners with 9 Al (Al–O–Al 114 to 127°). Through its 5 O, Al2 shares edges with 3 Al, and corners with 7 Al (Al–O–Al 114 to 127°).", "The crystal lies 93 meV per atom above another structure of this formula, a measured one (COD 2300448) in space group R-3c. That structure has a formation energy of −3.308 eV per atom and 8.5 Å³ per atom, and is listed with 10 atoms in its primitive cell. On its own mesh of k-points, that structure's gap is 7.1 eV in r²SCAN.", "No moments survive from a start with parallel spins.", "The band gap is direct, at Γ. The valence bands are as high at a point near k = (0.1, 0, 0.43), to within 0.01 eV. Here k is in the reciprocal axes of the conventional cell."]}, "run_times": {"relaxation_and_ground_state": ["The learned potential PET-MAD, first guess at the structure, which DFT may not use (20 atoms): 14 s on 4 vCPUs (AMD EPYC).", "r²SCAN single point (20 atoms, 48 k-points, spin-polarised): 18 s on 4 vCPUs (AMD EPYC).", "r²SCAN single point (20 atoms, 192 k-points): 8 s on 16 vCPUs (AMD EPYC).", "r²SCAN relaxation (20 atoms, 48 k-points, 5 steps): 6 s on 16 vCPUs (AMD EPYC).", "r²SCAN single point with band energies (20 atoms, 48 k-points, bands at 141 k-points): 8 s on 16 vCPUs (AMD EPYC).", "r²SCAN single point with band energies (20 atoms, 48 k-points, bands at 22 k-points): 12 s on 4 vCPUs (AMD EPYC).", "Together these used 8.8 vCPU-minutes."]}}